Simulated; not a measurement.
{"series": "exchange with a surface group, as the face changes (reaction: Si₃H₈(g) + H* → SiH₃* + Si₂H₆(g); crystal: Ge; cover of the other sites: H; at a surface Ge atom)", "what_changes": "the face", "about": "These values are gathered from the members' own records, and the series may have further members that aren't given here. A pair of members is compared in the methods that have both. The methods disagree on it if two put it in opposite orders, each by more than any stated margin, and it's otherwise too close to tell if one is within that margin. Signs are counted likewise. A percentage is null where the mean size is within the margin. Agreement between methods doesn't show that they're right.", "quantities": [{"quantity": "the barrier from the lowest earlier minimum on the surface to the saddle, in eV", "methods_and_checks": ["Plane-wave PAW DFT on slabs in the DFT code, with no zero-point terms. A learned potential proposed the structures, r²SCAN+rVV10 converged them, and any other method is a single point on those. This sort of step hasn't been checked against measurements. Where 17 of our saddles' energies from the gas were set against experiments, mostly for small molecules on silicon and metals, r²SCAN+rVV10 was off by 0.38 eV on average (70% of their mean size), and too low in 16. On the same structures the error was 0.30 eV (55%) in rev-vdW-DF2, 0.28 eV (51%) in RPBE. RPBE has no dispersion term, so can put a state that dispersion binds, as it does a large adsorbed molecule, far too high. The methods' agreement is therefore also counted without it. A value “on a cluster” is a hybrid's on the slab, corrected to the named method on a cluster that is cut from it, and so isn't independent of that hybrid's."], "members": [{"member": "(001)-2×1", "note": "Its own record lists a doubt.", "r²SCAN+rVV10": 1.89, "CCSD(T) on a cluster": 2.04, "HSE06-D3(BJ)": 1.92, "rev-vdW-DF2": 1.73, "RPBE": 1.58, "ωB97M-V": 1.96}, {"member": "(110)", "note": "Its own record lists a doubt.", "r²SCAN+rVV10": 2.15, "CCSD(T) on a cluster": 2.5, "HSE06-D3(BJ)": 2.16, "rev-vdW-DF2": 1.98, "RPBE": 2.24, "ωB97M-V": 2.51}, {"member": "(111)", "r²SCAN+rVV10": 2.08, "CCSD(T) on a cluster": 2.41, "HSE06-D3(BJ)": 2.1, "rev-vdW-DF2": 1.93, "RPBE": 2.16, "ωB97M-V": 2.45}], "agreement": {"margin": 0.03, "all methods but CCSD(T) on a cluster and RPBE": {"on_each_member's_sign": {"agree": 3, "disagree": 0}, "on_each_pair's_order": {"agree": 3, "disagree": 0}}, "all methods": {"on_each_member's_sign": {"agree": 3, "disagree": 0}, "on_each_pair's_order": {"agree": 3, "disagree": 0}}, "HSE06-D3(BJ) against r²SCAN+rVV10": {"on_each_member's_sign": {"agree": 3, "disagree": 0}, "on_each_pair's_order": {"agree": 3, "disagree": 0}, "mean_difference": 0.02, "mean_absolute_difference_as_percent_of_the_mean_size": 1.0, "mean_absolute_difference_in_changes_between_members_as_percent_of_their_mean_size": 7.7}, "rev-vdW-DF2 against r²SCAN+rVV10": {"on_each_member's_sign": {"agree": 3, "disagree": 0}, "on_each_pair's_order": {"agree": 3, "disagree": 0}, "mean_difference": -0.16, "mean_absolute_difference_as_percent_of_the_mean_size": 7.8, "mean_absolute_difference_in_changes_between_members_as_percent_of_their_mean_size": 7.7}, "ωB97M-V against r²SCAN+rVV10": {"on_each_member's_sign": {"agree": 3, "disagree": 0}, "on_each_pair's_order": {"agree": 3, "disagree": 0}, "mean_difference": 0.267, "mean_absolute_difference_as_percent_of_the_mean_size": 13.1, "mean_absolute_difference_in_changes_between_members_as_percent_of_their_mean_size": 115.4}, "CCSD(T) on a cluster against r²SCAN+rVV10": {"on_each_member's_sign": {"agree": 3, "disagree": 0}, "on_each_pair's_order": {"agree": 3, "disagree": 0}, "mean_difference": 0.277, "mean_absolute_difference_as_percent_of_the_mean_size": 13.6, "mean_absolute_difference_in_changes_between_members_as_percent_of_their_mean_size": 76.9}, "RPBE against r²SCAN+rVV10": {"on_each_member's_sign": {"agree": 3, "disagree": 0}, "on_each_pair's_order": {"agree": 3, "disagree": 0}, "mean_difference": -0.0467, "mean_absolute_difference_as_percent_of_the_mean_size": 7.8, "mean_absolute_difference_in_changes_between_members_as_percent_of_their_mean_size": 153.8}}}, {"quantity": "the largest rise on the whole way from the reactants to the products, any desorption included, in eV", "methods_and_checks": ["Plane-wave PAW DFT on slabs in the DFT code, with no zero-point terms. A learned potential proposed the structures, r²SCAN+rVV10 converged them, and any other method is a single point on those. This sort of step hasn't been checked against measurements. Where 17 of our saddles' energies from the gas were set against experiments, mostly for small molecules on silicon and metals, r²SCAN+rVV10 was off by 0.38 eV on average (70% of their mean size), and too low in 16. On the same structures the error was 0.30 eV (55%) in rev-vdW-DF2, 0.28 eV (51%) in RPBE. RPBE has no dispersion term, so can put a state that dispersion binds, as it does a large adsorbed molecule, far too high. The methods' agreement is therefore also counted without it. A value “on a cluster” is a hybrid's on the slab, corrected to the named method on a cluster that is cut from it, and so isn't independent of that hybrid's."], "members": [{"member": "(001)-2×1", "note": "Its own record lists a doubt.", "r²SCAN+rVV10": 1.89, "CCSD(T) on a cluster": 2.04, "HSE06-D3(BJ)": 1.92, "rev-vdW-DF2": 1.73, "RPBE": 1.99, "ωB97M-V": 1.96}, {"member": "(110)", "note": "Its own record lists a doubt.", "r²SCAN+rVV10": 2.15, "CCSD(T) on a cluster": 2.5, "HSE06-D3(BJ)": 2.16, "rev-vdW-DF2": 1.98, "RPBE": 2.48, "ωB97M-V": 2.51}, {"member": "(111)", "r²SCAN+rVV10": 2.08, "CCSD(T) on a cluster": 2.41, "HSE06-D3(BJ)": 2.1, "rev-vdW-DF2": 1.93, "RPBE": 2.42, "ωB97M-V": 2.45}], "agreement": {"margin": 0.03, "all methods but CCSD(T) on a cluster and RPBE": {"on_each_member's_sign": {"agree": 3, "disagree": 0}, "on_each_pair's_order": {"agree": 3, "disagree": 0}}, "all methods": {"on_each_member's_sign": {"agree": 3, "disagree": 0}, "on_each_pair's_order": {"agree": 3, "disagree": 0}}, "HSE06-D3(BJ) against r²SCAN+rVV10": {"on_each_member's_sign": {"agree": 3, "disagree": 0}, "on_each_pair's_order": {"agree": 3, "disagree": 0}, "mean_difference": 0.02, "mean_absolute_difference_as_percent_of_the_mean_size": 1.0, "mean_absolute_difference_in_changes_between_members_as_percent_of_their_mean_size": 7.7}, "rev-vdW-DF2 against r²SCAN+rVV10": {"on_each_member's_sign": {"agree": 3, "disagree": 0}, "on_each_pair's_order": {"agree": 3, "disagree": 0}, "mean_difference": -0.16, "mean_absolute_difference_as_percent_of_the_mean_size": 7.8, "mean_absolute_difference_in_changes_between_members_as_percent_of_their_mean_size": 7.7}, "ωB97M-V against r²SCAN+rVV10": {"on_each_member's_sign": {"agree": 3, "disagree": 0}, "on_each_pair's_order": {"agree": 3, "disagree": 0}, "mean_difference": 0.267, "mean_absolute_difference_as_percent_of_the_mean_size": 13.1, "mean_absolute_difference_in_changes_between_members_as_percent_of_their_mean_size": 115.4}, "CCSD(T) on a cluster against r²SCAN+rVV10": {"on_each_member's_sign": {"agree": 3, "disagree": 0}, "on_each_pair's_order": {"agree": 3, "disagree": 0}, "mean_difference": 0.277, "mean_absolute_difference_as_percent_of_the_mean_size": 13.6, "mean_absolute_difference_in_changes_between_members_as_percent_of_their_mean_size": 76.9}, "RPBE against r²SCAN+rVV10": {"on_each_member's_sign": {"agree": 3, "disagree": 0}, "on_each_pair's_order": {"agree": 3, "disagree": 0}, "mean_difference": 0.257, "mean_absolute_difference_as_percent_of_the_mean_size": 12.6, "mean_absolute_difference_in_changes_between_members_as_percent_of_their_mean_size": 92.3}}}, {"quantity": "the saddle's energy from the gas, in eV", "methods_and_checks": ["Plane-wave PAW DFT on slabs in the DFT code, with no zero-point terms. A learned potential proposed the structures, r²SCAN+rVV10 converged them, and any other method is a single point on those. This sort of step hasn't been checked against measurements. Where 17 of our saddles' energies from the gas were set against experiments, mostly for small molecules on silicon and metals, r²SCAN+rVV10 was off by 0.38 eV on average (70% of their mean size), and too low in 16. On the same structures the error was 0.30 eV (55%) in rev-vdW-DF2, 0.28 eV (51%) in RPBE. RPBE has no dispersion term, so can put a state that dispersion binds, as it does a large adsorbed molecule, far too high. The methods' agreement is therefore also counted without it. A value “on a cluster” is a hybrid's on the slab, corrected to the named method on a cluster that is cut from it, and so isn't independent of that hybrid's."], "members": [{"member": "(001)-2×1", "note": "Its own record lists a doubt.", "r²SCAN+rVV10": 1.43, "CCSD(T) on a cluster": 1.44, "HSE06-D3(BJ)": 1.23, "rev-vdW-DF2": 1.3, "RPBE": 1.99, "ωB97M-V": 1.34}, {"member": "(110)", "note": "Its own record lists a doubt.", "r²SCAN+rVV10": 1.81, "CCSD(T) on a cluster": 2.07, "HSE06-D3(BJ)": 1.64, "rev-vdW-DF2": 1.64, "RPBE": 2.48, "ωB97M-V": 2.08}, {"member": "(111)", "r²SCAN+rVV10": 1.79, "CCSD(T) on a cluster": 2.01, "HSE06-D3(BJ)": 1.59, "rev-vdW-DF2": 1.62, "RPBE": 2.42, "ωB97M-V": 2.04}], "agreement": {"margin": 0.03, "all methods but CCSD(T) on a cluster and RPBE": {"on_each_member's_sign": {"agree": 3, "disagree": 0}, "on_each_pair's_order": {"agree": 2, "disagree": 0, "too_close_to_tell": 1}}, "all methods": {"on_each_member's_sign": {"agree": 3, "disagree": 0}, "on_each_pair's_order": {"agree": 2, "disagree": 0, "too_close_to_tell": 1}}, "HSE06-D3(BJ) against r²SCAN+rVV10": {"on_each_member's_sign": {"agree": 3, "disagree": 0}, "on_each_pair's_order": {"agree": 2, "disagree": 0, "too_close_to_tell": 1}, "mean_difference": -0.19, "mean_absolute_difference_as_percent_of_the_mean_size": 11.3, "mean_absolute_difference_in_changes_between_members_as_percent_of_their_mean_size": 7.9}, "rev-vdW-DF2 against r²SCAN+rVV10": {"on_each_member's_sign": {"agree": 3, "disagree": 0}, "on_each_pair's_order": {"agree": 2, "disagree": 0, "too_close_to_tell": 1}, "mean_difference": -0.157, "mean_absolute_difference_as_percent_of_the_mean_size": 9.3, "mean_absolute_difference_in_changes_between_members_as_percent_of_their_mean_size": 10.5}, "ωB97M-V against r²SCAN+rVV10": {"on_each_member's_sign": {"agree": 3, "disagree": 0}, "on_each_pair's_order": {"agree": 2, "disagree": 0, "too_close_to_tell": 1}, "mean_difference": 0.143, "mean_absolute_difference_as_percent_of_the_mean_size": 12.1, "mean_absolute_difference_in_changes_between_members_as_percent_of_their_mean_size": 94.7}, "CCSD(T) on a cluster against r²SCAN+rVV10": {"on_each_member's_sign": {"agree": 3, "disagree": 0}, "on_each_pair's_order": {"agree": 2, "disagree": 0, "too_close_to_tell": 1}, "mean_difference": 0.163, "mean_absolute_difference_as_percent_of_the_mean_size": 9.7, "mean_absolute_difference_in_changes_between_members_as_percent_of_their_mean_size": 65.8}, "RPBE against r²SCAN+rVV10": {"on_each_member's_sign": {"agree": 3, "disagree": 0}, "on_each_pair's_order": {"agree": 2, "disagree": 0, "too_close_to_tell": 1}, "mean_difference": 0.62, "mean_absolute_difference_as_percent_of_the_mean_size": 37.0, "mean_absolute_difference_in_changes_between_members_as_percent_of_their_mean_size": 28.9}}}, {"quantity": "the adsorption energy, in eV", "methods_and_checks": ["Plane-wave PAW DFT on slabs in the DFT code, with no zero-point terms. A learned potential proposed the structures, r²SCAN+rVV10 converged them, and any other method is a single point on those. This sort of step hasn't been checked against measurements. Where 17 of our saddles' energies from the gas were set against experiments, mostly for small molecules on silicon and metals, r²SCAN+rVV10 was off by 0.38 eV on average (70% of their mean size), and too low in 16. On the same structures the error was 0.30 eV (55%) in rev-vdW-DF2, 0.28 eV (51%) in RPBE. RPBE has no dispersion term, so can put a state that dispersion binds, as it does a large adsorbed molecule, far too high. The methods' agreement is therefore also counted without it. A value “on a cluster” is a hybrid's on the slab, corrected to the named method on a cluster that is cut from it, and so isn't independent of that hybrid's."], "members": [{"member": "(001)-2×1", "note": "Its own record lists a doubt.", "r²SCAN+rVV10": -0.45, "CCSD(T) on a cluster": -0.6, "HSE06-D3(BJ)": -0.69, "rev-vdW-DF2": -0.43, "RPBE": 0.42, "ωB97M-V": -0.61}, {"member": "(110)", "note": "Its own record lists a doubt.", "r²SCAN+rVV10": -0.34, "CCSD(T) on a cluster": -0.44, "HSE06-D3(BJ)": -0.51, "rev-vdW-DF2": -0.35, "RPBE": 0.23, "ωB97M-V": -0.44}, {"member": "(111)", "r²SCAN+rVV10": -0.29, "CCSD(T) on a cluster": -0.4, "HSE06-D3(BJ)": -0.5, "rev-vdW-DF2": -0.31, "RPBE": 0.26, "ωB97M-V": -0.4}], "agreement": {"margin": 0.03, "all methods but CCSD(T) on a cluster and RPBE": {"on_each_member's_sign": {"agree": 3, "disagree": 0}, "on_each_pair's_order": {"agree": 2, "disagree": 0, "too_close_to_tell": 1}}, "all methods": {"on_each_member's_sign": {"agree": 0, "disagree": 3}, "on_each_pair's_order": {"agree": 0, "disagree": 2, "too_close_to_tell": 1}}, "HSE06-D3(BJ) against r²SCAN+rVV10": {"on_each_member's_sign": {"agree": 3, "disagree": 0}, "on_each_pair's_order": {"agree": 2, "disagree": 0, "too_close_to_tell": 1}, "mean_difference": -0.207, "mean_absolute_difference_as_percent_of_the_mean_size": 57.4, "mean_absolute_difference_in_changes_between_members_as_percent_of_their_mean_size": 43.7}, "rev-vdW-DF2 against r²SCAN+rVV10": {"on_each_member's_sign": {"agree": 3, "disagree": 0}, "on_each_pair's_order": {"agree": 3, "disagree": 0}, "mean_difference": -0.00333, "mean_absolute_difference_as_percent_of_the_mean_size": 4.6, "mean_absolute_difference_in_changes_between_members_as_percent_of_their_mean_size": 25.0}, "ωB97M-V against r²SCAN+rVV10": {"on_each_member's_sign": {"agree": 3, "disagree": 0}, "on_each_pair's_order": {"agree": 3, "disagree": 0}, "mean_difference": -0.123, "mean_absolute_difference_as_percent_of_the_mean_size": 34.3, "mean_absolute_difference_in_changes_between_members_as_percent_of_their_mean_size": 37.5}, "CCSD(T) on a cluster against r²SCAN+rVV10": {"on_each_member's_sign": {"agree": 3, "disagree": 0}, "on_each_pair's_order": {"agree": 3, "disagree": 0}, "mean_difference": -0.12, "mean_absolute_difference_as_percent_of_the_mean_size": 33.3, "mean_absolute_difference_in_changes_between_members_as_percent_of_their_mean_size": 31.2}, "RPBE against r²SCAN+rVV10": {"on_each_member's_sign": {"agree": 0, "disagree": 3}, "on_each_pair's_order": {"agree": 0, "disagree": 2, "too_close_to_tell": 1}, "mean_difference": 0.663, "mean_absolute_difference_as_percent_of_the_mean_size": 184.3, "mean_absolute_difference_in_changes_between_members_as_percent_of_their_mean_size": 200.0}}}, {"quantity": "the reaction energy, in eV", "methods_and_checks": ["Plane-wave PAW DFT on slabs in the DFT code, with no zero-point terms. A learned potential proposed the structures, r²SCAN+rVV10 converged them, and any other method is a single point on those. This sort of step hasn't been checked against measurements. Where 17 of our saddles' energies from the gas were set against experiments, mostly for small molecules on silicon and metals, r²SCAN+rVV10 was off by 0.38 eV on average (70% of their mean size), and too low in 16. On the same structures the error was 0.30 eV (55%) in rev-vdW-DF2, 0.28 eV (51%) in RPBE. RPBE has no dispersion term, so can put a state that dispersion binds, as it does a large adsorbed molecule, far too high. The methods' agreement is therefore also counted without it. A value “on a cluster” is a hybrid's on the slab, corrected to the named method on a cluster that is cut from it, and so isn't independent of that hybrid's."], "members": [{"member": "(001)-2×1", "note": "Its own record lists a doubt.", "r²SCAN+rVV10": -0.36, "CCSD(T) on a cluster": -0.42, "HSE06-D3(BJ)": -0.44, "rev-vdW-DF2": -0.38, "RPBE": -0.2, "ωB97M-V": -0.41}, {"member": "(110)", "note": "Its own record lists a doubt.", "r²SCAN+rVV10": -0.28, "CCSD(T) on a cluster": -0.35, "HSE06-D3(BJ)": -0.37, "rev-vdW-DF2": -0.3, "RPBE": -0.04, "ωB97M-V": -0.34}, {"member": "(111)", "r²SCAN+rVV10": -0.34, "CCSD(T) on a cluster": -0.41, "HSE06-D3(BJ)": -0.43, "rev-vdW-DF2": -0.37, "RPBE": -0.15, "ωB97M-V": -0.4}], "agreement": {"margin": 0.03, "all methods but CCSD(T) on a cluster and RPBE": {"on_each_member's_sign": {"agree": 3, "disagree": 0}, "on_each_pair's_order": {"agree": 2, "disagree": 0, "too_close_to_tell": 1}}, "all methods": {"on_each_member's_sign": {"agree": 3, "disagree": 0}, "on_each_pair's_order": {"agree": 2, "disagree": 0, "too_close_to_tell": 1}}, "HSE06-D3(BJ) against r²SCAN+rVV10": {"on_each_member's_sign": {"agree": 3, "disagree": 0}, "on_each_pair's_order": {"agree": 2, "disagree": 0, "too_close_to_tell": 1}, "mean_difference": -0.0867, "mean_absolute_difference_as_percent_of_the_mean_size": 26.5, "mean_absolute_difference_in_changes_between_members_as_percent_of_their_mean_size": 12.5}, "rev-vdW-DF2 against r²SCAN+rVV10": {"on_each_member's_sign": {"agree": 3, "disagree": 0}, "on_each_pair's_order": {"agree": 2, "disagree": 0, "too_close_to_tell": 1}, "mean_difference": -0.0233, "mean_absolute_difference_as_percent_of_the_mean_size": 7.1, "mean_absolute_difference_in_changes_between_members_as_percent_of_their_mean_size": 12.5}, "ωB97M-V against r²SCAN+rVV10": {"on_each_member's_sign": {"agree": 3, "disagree": 0}, "on_each_pair's_order": {"agree": 2, "disagree": 0, "too_close_to_tell": 1}, "mean_difference": -0.0567, "mean_absolute_difference_as_percent_of_the_mean_size": 17.3, "mean_absolute_difference_in_changes_between_members_as_percent_of_their_mean_size": 12.5}, "CCSD(T) on a cluster against r²SCAN+rVV10": {"on_each_member's_sign": {"agree": 3, "disagree": 0}, "on_each_pair's_order": {"agree": 2, "disagree": 0, "too_close_to_tell": 1}, "mean_difference": -0.0667, "mean_absolute_difference_as_percent_of_the_mean_size": 20.4, "mean_absolute_difference_in_changes_between_members_as_percent_of_their_mean_size": 12.5}, "RPBE against r²SCAN+rVV10": {"on_each_member's_sign": {"agree": 3, "disagree": 0}, "on_each_pair's_order": {"agree": 2, "disagree": 0, "too_close_to_tell": 1}, "mean_difference": 0.197, "mean_absolute_difference_as_percent_of_the_mean_size": 60.2, "mean_absolute_difference_in_changes_between_members_as_percent_of_their_mean_size": 100.0}}}]}